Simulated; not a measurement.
{"formula": "Ni8Pt6Zn", "space_group": "P-1", "property": "electric field gradients and quadrupole couplings", "method": {"name": "r²SCAN", "program": "our DFT code", "known_error": "These runs use our DFT code's usual PAW data, as the ground state did."}, "notes": ["The gradients are for atoms at rest. Vzz is the tensor's principal value of largest size. A coupling is the size of eQVzz/h, for the isotope's tabulated quadrupole moment Q (Stone, IAEA, INDC(NDS)-0833, 2021). A site's number counts its element's sites in the structure's order.", "Spin–orbit coupling is left out, which can move the gradients at and beside Pt. In our tests it moved some heavy elements' by next to nothing, and Bi's in Bi₂Se₃ by over half.", "The gradients are those of the magnetic state, whose order, uneven filling of the orbitals or slight distortion can give a site a gradient or an asymmetry that the structure's symmetry forbids. Where it makes a site's atoms differ, the largest is given. An NQR line leaves out the hyperfine field of that order, which would split it.", "The remaining notes are on the crystal's structure and ground state.", "r²SCAN can give a metal moments that are too large, or that the real one lacks, and can choose the wrong order."], "caution": "Some of these results are doubtful; see the notes after them.", "structure": {"cell": {"a": 4.577, "b": 6.915, "c": 6.937, "alpha": 95.32, "beta": 108.52, "gamma": 108.99}, "sites": [["Ni", "2i", 0.0605, 0.4677, 0.3315], ["Ni", "2i", 0.27, 0.8625, 0.3332], ["Ni", "2i", 0.3296, 0.3325, 0.6665], ["Ni", "2i", 0.3952, 0.8002, -0.0008], ["Pt", "2i", 0.1437, 0.9418, 0.6724], ["Pt", "2i", 0.1946, 0.3968, 0.9943], ["Pt", "2i", 0.4782, 0.2779, 0.343], ["Zn", "1a", 0, 0, 0]], "relaxed_in": "r²SCAN", "starting_structure": "a calculated one from the Alexandria database"}, "values": {"sites": {"Ni1": {"Vzz_1e21_V_per_m2": 1.66, "asymmetry": 0.58, "isotope": "61Ni", "quadrupole_coupling_size_MHz": 6.51, "highest_NQR_line_MHz": 3.43}, "Ni2": {"Vzz_1e21_V_per_m2": -1.46, "asymmetry": 0.2, "isotope": "61Ni", "quadrupole_coupling_size_MHz": 5.7, "highest_NQR_line_MHz": 2.87}, "Ni3": {"Vzz_1e21_V_per_m2": 1.55, "asymmetry": 0.2, "isotope": "61Ni", "quadrupole_coupling_size_MHz": 6.07, "highest_NQR_line_MHz": 3.05}, "Ni4": {"Vzz_1e21_V_per_m2": -2.92, "asymmetry": 0.42, "isotope": "61Ni", "quadrupole_coupling_size_MHz": 11.5, "highest_NQR_line_MHz": 5.89}, "Pt1": {"Vzz_1e21_V_per_m2": -4.61, "asymmetry": 0.55, "Vzz_axis": "at 47° to its shortest bond (to Ni)"}, "Pt2": {"Vzz_1e21_V_per_m2": -4.25, "asymmetry": 0.43, "Vzz_axis": "at 43° to its shortest bond (to Ni)"}, "Pt3": {"Vzz_1e21_V_per_m2": -3.14, "asymmetry": 0.98}, "Zn": {"Vzz_1e21_V_per_m2": 2.99, "asymmetry": 0.13, "isotope": "67Zn", "quadrupole_coupling_size_MHz": 8.83, "highest_NQR_line_MHz": 2.64}}}, "ground_state": {"method": "r²SCAN", "program": "our DFT code", "energy_above_hull_meV_per_atom": 43, "magnetic_order": "ferromagnetic"}, "notes_on_the_results": {"notes": ["By Löwdin's projections in our DFT code, Pt1's d orbitals hold 9.07 electrons, and dxy + dx²−y² − (dxz + dyz)/2 − dz² is +0.03, with z along the axis of Vzz; Pt2's d orbitals hold 9.06 electrons, and dxy + dx²−y² − (dxz + dyz)/2 − dz² is +0.03, with z along the axis of Vzz; Pt3's d orbitals hold 9.07 electrons, and dxy + dx²−y² − (dxz + dyz)/2 − dz² is +0.03, with z along the axis of Vzz. These counts move charge from anions to cations, so they compare only between sites with like neighbours, and to about 0.03 electron. A positive imbalance makes Vzz more positive, but uneven p orbitals, which aren't counted, often outweigh it.", "The gradient at Pt1, Pt2 and Pt3 is what is left of large parts that cancel.", "The gradient at Ni1, Ni2, Ni3 and Ni4 is less sure than the known error says. In our repeats of gradients over 0.3 × 10²¹ V/m² that passed our other checks, our DFT code's and VASP's sizes differed by over a quarter at 17 of 48 sites of Ni, against 4% of the sites of most other elements.", "At Ni1, Ni2, Ni3, Ni4 and Zn, a coarser mesh of k-points may change the gradient by up to a quarter, or by 0.04 × 10²¹ V/m² where it is small.", "We haven't compared a gradient at Pt1, Pt2 and Pt3 with measurement, so the known error doesn't cover it.", "Where the asymmetry is near 1, Vzz's sign and axis say little."]}, "run_times": {"this_property": ["Our DFT code, r²SCAN single point with electric field gradients (15 atoms, 1,056 k-points, spin-polarised): 4.7 min on 16 vCPUs (Intel Xeon).", "Our DFT code, r²SCAN single point with electric field gradients on a coarser k-mesh as a check (15 atoms, 539 k-points, spin-polarised): 2.2 min on 16 vCPUs (Intel Xeon).", "Our DFT code, r²SCAN single point (15 atoms, 528 k-points, spin-polarised): 8.4 min on 16 vCPUs (Intel Xeon).", "Together these used 4.1 vCPU-hours."]}}